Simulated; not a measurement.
{"formula": "Sc3Co2Si2", "space_group": "Pbcm", "property": "relaxed structure and formation energy", "method": {"name": "r²SCAN", "program": "dft", "known_error": "On alloys and other crystals with few anions or none in our tests, it missed measured formation enthalpies by 0.05 eV per atom and volumes by 1.5% on average. Its competing phases and elements may have used any of our builds. Put on one zero, their energies agreed within 0.13 meV per atom in nine of ten, but about one magnetic run in fifty ended in another state."}, "notes": ["A learned potential took the relaxation's first steps, and DFT finished it. No distortion of lower symmetry was looked for, except any that an order of spins or orbitals brings, so the crystal may be unstable against one.", "The hull is built from a list of measured and predicted phases of these elements, in the same method. Most of those were relaxed by a learned potential and then loosely by DFT, which in a few left the potential's cell as it was.", "In our tests the cohesive energies of 22 transition metals missed by 0.4 eV per atom on average, and a compound carries its elements' errors in proportion.", "The states at the Fermi level are averaged over about 0.1 eV.", "A label such as Sc1 counts that element's sites, in the structure's order.", "The formation energy is relative to hcp Sc (ferromagnetic in r²SCAN, unlike the real metal; the moments lower that metal by about 40 meV per Sc atom), ferromagnetic fcc Co (lower in r²SCAN than its usual form) and diamond Si.", "Our list of phases has no other structure of this formula, so none was compared.", "r²SCAN puts the magnetic metals Cr, Fe and Co too low in energy beside many of their compounds, so one that has been made can seem unstable, most of all where that element is among its competing phases. In our tests, the formation energies of CoSb, Co₂P, Zr₂Co, HfCo₂, FeGe, FeSi and Cr₃Si lay about 0.1 to 0.2 eV per atom above measured ones, but those of Pt's alloys with Cr or Fe (CrPt₃, FePt, FePt₃ and Fe₃Pt) lay about as far below."], "caution": "Some of these results are doubtful; see the notes after them.", "structure": {"cell": {"a": 5.212, "b": 7.234, "c": 11.924}, "sites": [["Sc", "4d", 0.1248, 0.2432, 0.25], ["Sc", "8e", 0.3588, 0.6035, 0.1009], ["Co", "8e", 0.1451, 0.5299, 0.5873], ["Si", "4c", 0.1139, 0.25, 0], ["Si", "4d", 0.3618, 0.8952, 0.25]], "relaxed_in": "r²SCAN", "before_relaxation": {"source": "a calculated one from the Alexandria database", "space_group": "Pbcm", "cell": {"a": 5.215, "b": 7.246, "c": 12.005}, "sites": [["Sc", "4d", 0.1266, 0.2427, 0.25], ["Sc", "8e", 0.3589, 0.6024, 0.1013], ["Co", "8e", 0.1418, 0.5324, 0.588], ["Si", "4c", 0.1243, 0.25, 0], ["Si", "4d", 0.3626, 0.8933, 0.25]]}}, "values": {"formation_energy_eV_per_atom": -0.664, "energy_above_hull_meV_per_atom": 42, "cohesive_energy_eV_per_atom": 5.07, "band_gap_eV": 0.0, "states_at_fermi_level_per_eV_per_atom": 0.66, "unenhanced_sommerfeld_coefficient_mJ_per_K2_per_mol_of_atoms": 1.56, "density_g_per_cm3": 4.56, "volume_Å3_per_atom": 16.06, "magnetic_order": "ferromagnetic", "kind_of_order_is_decided_in_this_method": false, "net_moment_μB_per_formula_unit": 0.33, "dimensions_of_bonding": 3, "is_polar": false, "nearest_neighbours_Å": {"Co–Si": 2.28, "Sc–Co": 2.56, "Sc–Si": 2.75}, "neighbours": {"Sc1": "5 Si at 2.76 to 2.98 Å, 4 Co (2 at 2.77 and 2 at 2.91 Å) and 6 Sc (2 at 3.25 and 4 at 3.38 Å)", "Sc2": "4 Co at 2.56 to 2.88 Å, 5 Si at 2.75 to 3.18 Å and 6 Sc at 3.19 to 3.56 Å", "Co": "3 Si (1 at 2.28, 1 at 2.31 and 1 at 2.33 Å), 6 Sc at 2.56 to 2.91 Å and 1 Co at 2.61 Å", "Si1": "4 Co (2 at 2.28 and 2 at 2.33 Å) and 8 Sc at 2.94 to 3.18 Å [distorted icosahedron]", "Si2": "2 Co at 2.31 Å (114° apart) and 7 Sc at 2.75 to 2.89 Å"}, "shortest_distances_of_other_pairs_Å": {"Si–Si": 3.81}, "lowest_mixture_of_other_formulas": [{"formula": "ScCoSi", "space_group": "Pnma", "share_of_atoms": 0.6, "formation_energy_eV_per_atom": -0.785, "structure_is_from": "the Materials Project"}, {"formula": "Sc5Si3", "space_group": "P6_3/mcm", "share_of_atoms": 0.229, "formation_energy_eV_per_atom": -0.81, "structure_is_from": "the Materials Project"}, {"formula": "ScCo", "space_group": "Pm-3m", "share_of_atoms": 0.171, "formation_energy_eV_per_atom": -0.295, "structure_is_from": "the Materials Project"}], "energy_above_that_mixture_meV_per_atom": 42}, "notes_on_the_results": {"notes": ["The magnetic order is undecided, since the lowest states are too close to rank with confidence. DFT often gives a metal weak moments that the real one lacks, so this one's may not be real."]}, "run_times": {"relaxation_and_ground_state": ["The learned potential PET-OMat, first guess at the structure, which DFT may not use (28 atoms): 8 s on 4 vCPUs (Intel Xeon).", "r²SCAN single point (28 atoms, 24 k-points, spin-polarised): 2.1 min on 4 vCPUs (Intel Xeon).", "r²SCAN single point, 10 runs: from 20 s (28 atoms, 96 k-points, light settings) to 4.1 min (28 atoms, 105 k-points, spin-polarised, light settings) on 16 vCPUs (Intel Xeon), summing to 17 min.", "r²SCAN relaxation (28 atoms, 108 k-points, 6 steps): 61 s on 16 vCPUs (Intel Xeon).", "r²SCAN single point with band energies (28 atoms, 210 k-points, bands at 127 k-points, spin-polarised): 2.4 min on 16 vCPUs (Intel Xeon).", "Together these used 5.7 vCPU-hours."]}}